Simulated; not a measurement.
{"material": "amorphous SiO₂/largely crystalline HfO₂ with an oxide layer of 50% Ba and 50% Bi", "family": "dipole layers between amorphous silica and largely crystalline hafnia", "design": {"dopant": "Ba", "codopant": "Bi", "share": 50}, "added_cations_1e14_per_cm2": {"Ba": 3.63, "Bi": 3.63}, "method": "Learned potentials made this structure. NEP89 quenched the two films, and PET-MAD relaxed them, and then, with every mass set to 25 u, melted the middle of the stack at 5000 K, held it at 3200 K for 4.5 ps, cooled it to 1400 K in 9 ps and then to 100 K, and relaxed it. r²SCAN at 500 eV (PAW, Γ point, dipole correction) then relaxed it for up to 12 steps, towards 0.12 eV/Å. Atoms tagged 0 stayed where the potentials put them, and those tagged 2 moved as one body. The undoped stacks' and crystalline oxides' values were calculated beforehand in the DFT code, with the same PAW files. A threshold shift is the vacuum step of a blank, which is the same stack with a layer of HfO₂, less this stack's.", "check_against_measurements": "This method missed its check: for six elements, differences between mean shifts were 0.32 V off, where 0.25 was allowed and predicting no change gives 0.44. That supports a large change's direction, and not its size. The other quantities are unchecked. No measured shift was compared for Ba. No measured shift was compared for Bi.", "limits": "There is no silicon channel, gate metal or fixed charge, and the layer was put at the interface by hand. The potentials have no explicit long-range electrostatics. PET-MAD's energies favour large dipoles more than r²SCAN's do, so it probably exaggerates differences between layers. The slab's free faces can set its gap. The melt's height is fixed by an assumed volume for each oxide, which the added thickness mostly repeats.", "note": "This is one small glass. Its step scatters from glass to glass by 0.6 to 1.2 V, depending on the layer, so only the mean of many is a prediction. A state's shares are as the DFT code divides it among the atoms, and another division would give other shares.", "zero_of_the_shifts": "The blank only adds HfO₂ to HfO₂, which should shift nothing, yet its vacuum step lies 0.26 ± 0.05 V from that of the stack with no layer, for an unknown cause. So the zero of these shifts is unsure by about that much, and those from the blank were mostly more negative than the measured ones.", "threshold_shift_of_all_cells_V": {"mean": -1.156, "standard_error": 0.077, "cells": 127, "mean_from_the_stack_with_no_layer": -0.893}, "r2SCAN": {"vacuum_step_hafnia_less_silica_eV": -0.023, "slab_gap_eV": 3.237, "highest_filled_state_shares": {"O": 0.83, "Si": 0.01, "Hf": 0.02, "Ba": 0.01, "Bi": 0.14}, "lowest_empty_state_shares": {"O": 0.46, "Si": 0.02, "Hf": 0.03, "Ba": 0.02, "Bi": 0.47}, "threshold_shift_V": -1.346, "largest_force_left_eV_per_angstrom": 0.513, "dopants": {"Ba": {"effective_coordination_number": 6.1, "oxygen_bond_angstrom": 2.709, "share_of_its_oxygens_on_Si": 0.65, "share_of_its_oxygens_on_Hf": 0.3}, "Bi": {"effective_coordination_number": 3.6, "oxygen_bond_angstrom": 2.2, "share_of_its_oxygens_on_Si": 0.64, "share_of_its_oxygens_on_Hf": 0.29}}, "Si_O_Si_bridges": 43, "oxygens_on_one_Si": 11, "O_O_bonds": 0}, "structure_from_the_learned_potentials": {"cell_angstrom": [10.5, 10.5, 30.0], "elements": "O O Si O O O O Si Si O O Si O O O Si O O Si Si Si O O Si O O O Si O O Si Si O O O O O Si Si O O O Si Si O O Si O O Si O O O O O O O O O Si O Si Si O O O O Si Si O O Si Hf O O O Hf Hf O O O Hf O Hf O Hf Hf O O Hf Hf O O O O Hf O O O O Hf Hf O Hf Hf O O O O O O O O O Hf Hf Hf Hf O O O O O Hf O O Hf O O O O Hf O O O Hf Hf O O O Hf O O O O O Ba O Ba Bi Bi O Ba O Bi O O O Bi O O Ba", "tags": "100010111010110001101101111100110011101101010001000101011110010100001000112212121111212222222122211212122112112211121222122111111112122211221221111111111111111111", "positions_angstrom": [[0.125, 2.03, 12.54], [0.514, 7.755, 8.203], [7.578, 5.099, 6.241], [5.448, 2.96, 7.596], [1.41, 10.079, 12.934], [6.96, 9.418, 6.024], [2.2, 6.353, 12.906], [7.024, 5.332, 12.907], [2.837, 0.396, 9.761], [1.35, 4.02, 5.657], [1.064, 7.872, 14.684], [0.034, 3.964, 6.641], [1.457, 0.966, 10.491], [4.546, 0.234, 13.656], [3.249, 5.728, 5.887], [6.077, 6.374, 8.495], [7.47, 6.648, 5.668], [9.783, 6.139, 9.913], [1.308, 0.978, 12.186], [3.808, 7.034, 6.651], [4.947, 3.67, 11.42], [6.374, 4.108, 12.044], [5.039, 7.69, 5.823], [7.089, 3.86, 15.722], [1.384, 4.489, 11.528], [7.797, 2.372, 10.016], [8.54, 3.168, 15.997], [5.379, 7.151, 11.311], [6.71, 7.757, 7.928], [0.316, 5.029, 7.833], [7.824, 0.899, 9.432], [4.087, 0.931, 12.313], [4.504, 6.445, 8.025], [2.979, 3.756, 7.728], [5.876, 0.352, 19.983], [3.737, 10.444, 11.043], [8.271, 7.982, 11.135], [4.164, 3.02, 8.553], [9.237, 6.739, 11.357], [10.394, 7.26, 12.331], [4.05, 3.232, 5.404], [1.895, 6.062, 9.774], [5.555, 2.891, 5.989], [0.724, 6.716, 13.62], [9.461, 0.794, 8.835], [3.743, 1.508, 8.961], [9.966, 0.881, 7.306], [7.708, 10.422, 10.702], [0.534, 10.145, 6.993], [2.902, 4.169, 6.137], [2.411, 9.718, 8.733], [6.144, 6.34, 10.097], [6.595, 4.036, 5.477], [5.999, 6.56, 12.716], [0.008, 2.388, 7.029], [7.641, 9.802, 13.18], [5.83, 8.704, 11.39], [3.805, 6.92, 11.115], [0.158, 5.301, 14.157], [0.559, 6.25, 8.844], [9.084, 4.483, 6.076], [7.369, 9.197, 11.737], [1.488, 8.949, 7.647], [4.676, 3.835, 9.836], [8.576, 0.774, 6.496], [6.12, 1.372, 5.814], [6.996, 5.216, 7.777], [7.029, 0.372, 6.75], [2.6, 5.73, 11.349], [2.605, 8.134, 6.761], [6.599, 0.377, 8.375], [6.583, 7.89, 6.304], [3.838, 7.188, 20.458], [5.832, 3.363, 19.799], [6.48, 5.465, 24.587], [1.561, 0.217, 22.781], [4.031, 3.839, 20.419], [2.672, 8.964, 23.063], [2.858, 7.212, 18.705], [9.337, 3.715, 22.583], [6.228, 9.206, 17.293], [7.006, 1.88, 19.167], [7.755, 7.163, 18.977], [3.751, 5.041, 16.83], [4.037, 1.967, 24.552], [1.394, 5.596, 18.821], [0.085, 0.213, 24.169], [4.091, 0.218, 22.587], [9.286, 1.966, 24.543], [2.674, 1.966, 23.072], [7.922, 5.464, 23.06], [9.284, 5.469, 24.539], [6.481, 8.96, 24.588], [3.241, 1.982, 20.792], [1.228, 1.965, 24.595], [5.336, 0.211, 24.172], [4.088, 3.714, 22.588], [2.948, 8.983, 21.008], [0.0, 9.021, 20.152], [6.807, 3.712, 22.78], [6.953, 9.085, 19.221], [5.335, 7.212, 24.166], [4.533, 6.82, 16.528], [5.335, 3.713, 24.173], [7.923, 1.964, 23.065], [0.124, 5.445, 20.557], [3.719, 3.519, 15.554], [1.558, 3.715, 22.782], [6.186, 1.627, 17.388], [1.851, 5.42, 16.82], [9.335, 7.213, 22.576], [6.808, 0.213, 22.778], [2.759, 5.449, 20.896], [3.748, 4.554, 12.031], [9.676, 3.595, 20.386], [0.083, 3.714, 24.171], [4.33, 8.557, 17.445], [2.672, 5.466, 23.066], [1.227, 5.467, 24.589], [9.339, 0.218, 22.581], [7.251, 4.93, 14.441], [4.086, 7.212, 22.582], [6.48, 1.961, 24.592], [3.912, 0.122, 20.284], [0.175, 1.838, 20.408], [3.345, 10.206, 18.46], [9.57, 0.233, 20.529], [6.376, 4.585, 17.013], [10.488, 6.954, 18.525], [3.319, 4.228, 18.609], [8.242, 3.578, 18.915], [0.083, 7.214, 24.163], [5.098, 8.438, 19.531], [1.554, 7.215, 22.771], [4.038, 8.962, 24.538], [7.922, 8.963, 23.058], [6.952, 5.204, 19.166], [0.329, 3.825, 18.584], [6.806, 7.214, 22.77], [1.229, 8.961, 24.588], [9.479, 7.194, 20.281], [9.287, 8.965, 24.533], [4.036, 5.467, 24.543], [3.217, 9.354, 15.949], [8.306, 0.166, 18.834], [8.441, 5.526, 12.11], [7.995, 0.218, 16.004], [8.153, 1.923, 20.958], [7.789, 1.848, 12.697], [2.924, 8.799, 13.948], [4.636, 1.627, 15.877], [8.067, 8.952, 20.951], [0.974, 9.207, 17.58], [5.095, 2.082, 11.777], [0.106, 2.998, 16.634], [6.314, 2.59, 14.929], [5.251, 5.745, 20.091], [10.316, 0.995, 16.886], [1.637, 3.867, 13.521], [2.703, 1.791, 12.588], [8.082, 5.381, 20.855], [10.199, 3.239, 10.078]]}, "structure_after_r2SCAN": {"cell_angstrom": [10.5, 10.5, 30.0], "elements": "O O Si O O O O Si Si O O Si O O O Si O O Si Si Si O O Si O O O Si O O Si Si O O O O O Si Si O O O Si Si O O Si O O Si O O O O O O O O O Si O Si Si O O O O Si Si O O Si Hf O O O Hf Hf O O O Hf O Hf O Hf Hf O O Hf Hf O O O O Hf O O O O Hf Hf O Hf Hf O O O O O O O O O Hf Hf Hf Hf O O O O O Hf O O Hf O O O O Hf O O O Hf Hf O O O Hf O O O O O Ba O Ba Bi Bi O Ba O Bi O O O Bi O O Ba", "tags": "100010111010110001101101111100110011101101010001000101011110010100001000112212121111212222222122211212122112112211121222122111111112122211221221111111111111111111", "positions_angstrom": [[-0.177, 1.82, 12.314], [0.514, 7.755, 8.203], [7.578, 5.099, 6.241], [5.448, 2.96, 7.596], [1.201, 9.968, 12.673], [6.96, 9.418, 6.024], [2.032, 6.599, 12.748], [6.922, 5.359, 12.814], [2.81, 0.415, 9.732], [1.35, 4.02, 5.657], [0.938, 7.943, 14.583], [0.034, 3.964, 6.641], [1.416, 1.032, 10.358], [4.509, 0.345, 13.595], [3.249, 5.728, 5.887], [6.077, 6.374, 8.495], [7.47, 6.648, 5.668], [9.753, 6.143, 9.868], [1.118, 0.915, 12.024], [3.808, 7.034, 6.651], [4.865, 3.743, 11.387], [6.322, 4.115, 11.968], [5.039, 7.69, 5.823], [6.847, 3.669, 15.409], [1.325, 4.465, 11.747], [7.769, 2.414, 9.968], [8.294, 2.92, 15.478], [5.269, 7.148, 11.218], [6.71, 7.757, 7.928], [0.316, 5.029, 7.833], [7.824, 0.941, 9.407], [3.909, 1.032, 12.281], [4.504, 6.445, 8.025], [2.979, 3.756, 7.728], [5.307, -0.672, 19.374], [3.647, 10.476, 11.058], [8.158, 7.97, 10.844], [4.164, 3.02, 8.553], [9.122, 6.771, 11.25], [10.17, 7.4, 12.276], [4.05, 3.232, 5.404], [1.826, 5.937, 9.804], [5.555, 2.891, 5.989], [0.571, 6.799, 13.492], [9.461, 0.794, 8.835], [3.743, 1.508, 8.961], [9.966, 0.881, 7.306], [7.678, 10.461, 10.666], [0.534, 10.145, 6.993], [2.902, 4.169, 6.137], [2.411, 9.718, 8.733], [6.091, 6.276, 10.084], [6.595, 4.036, 5.477], [5.937, 6.633, 12.639], [0.008, 2.388, 7.029], [7.464, 9.569, 13.013], [5.72, 8.7, 11.127], [3.704, 6.947, 11.052], [-0.019, 5.459, 14.098], [0.559, 6.25, 8.844], [9.084, 4.483, 6.076], [7.252, 9.14, 11.503], [1.488, 8.949, 7.647], [4.636, 3.884, 9.797], [8.576, 0.774, 6.496], [6.12, 1.372, 5.814], [6.996, 5.216, 7.777], [7.029, 0.372, 6.75], [2.51, 5.704, 11.404], [2.605, 8.134, 6.761], [6.599, 0.377, 8.375], [6.583, 7.89, 6.304], [3.331, 6.101, 20.026], [5.24, 2.235, 19.07], [5.902, 4.342, 24.165], [0.983, -0.906, 22.359], [3.506, 2.76, 19.891], [2.094, 7.841, 22.641], [2.393, 5.978, 18.256], [8.76, 2.593, 22.161], [5.833, 8.063, 16.887], [6.557, 0.778, 18.576], [7.245, 6.08, 18.67], [2.992, 4.624, 16.486], [3.46, 0.844, 24.13], [0.82, 4.484, 18.574], [-0.492, -0.909, 23.747], [3.513, -0.905, 22.165], [8.709, 0.844, 24.121], [2.097, 0.844, 22.65], [7.344, 4.342, 22.638], [8.707, 4.347, 24.117], [5.904, 7.837, 24.166], [2.74, 0.897, 20.337], [0.651, 0.842, 24.174], [4.759, -0.912, 23.75], [3.511, 2.591, 22.166], [2.412, 7.85, 20.593], [-0.545, 7.939, 19.85], [6.23, 2.59, 22.359], [6.437, 7.972, 18.834], [4.757, 6.089, 23.744], [3.465, 6.445, 15.807], [4.758, 2.59, 23.751], [7.346, 0.841, 22.643], [-0.436, 4.339, 20.229], [3.142, 3.443, 14.878], [0.98, 2.592, 22.36], [6.095, 0.586, 16.633], [1.09, 4.465, 16.441], [8.758, 6.091, 22.154], [6.23, -0.91, 22.356], [2.198, 4.347, 20.443], [3.728, 4.668, 11.992], [9.112, 2.474, 20.022], [-0.495, 2.592, 23.749], [3.871, 7.96, 16.962], [2.094, 4.344, 22.644], [0.65, 4.344, 24.168], [8.762, -0.904, 22.159], [7.066, 4.952, 14.362], [3.508, 6.089, 22.16], [5.903, 0.838, 24.17], [3.4, -0.968, 19.936], [-0.377, 0.734, 20.05], [2.655, 9.13, 18.173], [9.004, -0.859, 20.143], [6.08, 4.133, 16.764], [9.995, 5.908, 18.238], [2.806, 3.268, 18.088], [7.74, 2.503, 18.48], [-0.495, 6.091, 23.741], [4.536, 7.414, 19.095], [0.977, 6.092, 22.349], [3.46, 7.84, 24.116], [7.344, 7.841, 22.636], [6.424, 4.112, 18.827], [-0.155, 2.706, 18.271], [6.228, 6.091, 22.348], [0.652, 7.839, 24.166], [8.928, 6.115, 19.953], [8.709, 7.842, 24.111], [3.459, 4.344, 24.121], [3.35, 9.335, 15.614], [7.797, -0.99, 18.432], [8.342, 5.58, 12.04], [7.617, -1.309, 15.5], [7.567, 0.827, 20.488], [7.633, 1.716, 12.759], [2.772, 8.731, 13.65], [4.399, 1.406, 15.547], [7.497, 7.869, 20.568], [0.415, 8.18, 17.321], [4.901, 2.158, 11.72], [-0.412, 1.958, 16.307], [5.874, 2.618, 14.6], [4.736, 4.604, 19.813], [9.581, 0.004, 16.509], [1.194, 3.683, 13.8], [2.465, 1.738, 12.6], [7.563, 4.242, 20.49], [10.153, 3.315, 10.142]]}, "run_times": ["melt and quench of 2 cells with the learned potential PET-MAD, 64 runs (162 atoms): 2,281 to 5,493 s each on 4 vCPUs (AMD EPYC, Intel Xeon).", "r²SCAN relaxation, 128 runs (162 atoms): 98 to 1,058 s each on 16 vCPUs (AMD EPYC, Intel Xeon).", "HSE06 single point, 4 runs (162 atoms): 398 to 1,083 s each on 16 vCPUs (AMD EPYC, Intel Xeon)."]}